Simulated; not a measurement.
{"formula": "HfTe5", "space_group": "Cmcm", "property": "lattice thermal conductivity", "of": {"temperature_K": 600}, "method": {"name": "the phonons' Boltzmann equation with three-phonon, four-phonon and isotope scattering but none by electrons, and wave-like tunnelling between branches, on forces from r²SCAN+rVV10", "program": "The DFT code, phono3py 4.13 and FourPhonon 1.3, with our own scripts for the force constants", "known_error": "In our test of r²SCAN+rVV10 near 300 K on 14 crystals of layers or chains, and none of molecules, it was typically a factor of 1.4 from the measured value, and mostly too high. None of those was a metal or a magnet, or held hydrogen."}, "notes": ["The conductivity is a mean over directions, for the perfect lattice as it is at 0 K, whether or not that survives to this temperature.", "The force constants were fitted to the forces in 118 randomly displaced supercells, without the long-range forces of Born charges, which need a gap.", "Across weak bonds the value is the least sure: in three layered crystals, other random supercells moved it by 11 to 24%, and the ratio of the best direction to the worst by up to 37%.", "The strongest bonds set the cubic forces' share, which says little of a loosely held atom.", "The carriers' medians are weighted by the heat that each mode carries, and that of the free path needn't be the product of the other two. These medians follow whichever modes still carry the heat, so more scattering can raise them.", "The carriers' speed along a direction is only its part that way, and the figures that name no direction are of the mean.", "Branches are counted from the lowest at each wavevector.", "The phonons' mesh has 750 wavevectors, and a listed mode's share of the heat is that of all its equivalent wavevectors together. The modes nearest Γ also stand for the longer waves that the mesh misses, so their shares, and those of the lowest frequencies, depend on the mesh. The four-phonon rates are sampled at random, so the lifetime and share of a mode that is scattered mostly that way can be far off.", "Tunnelling between branches is in the conductivity, and is left out of the shares of the heat and of the medians. Tunnelling isn't calculated again for any figure in grains, with one isotope or without four-phonon scattering.", "The grains' walls are taken to scatter every phonon.", "The heat capacity and the diffusivity too are the vibrations' alone.", "The supercells' electrons are smeared by 0.2 eV, which weakens any anomaly that comes from the Fermi surface.", "Wavevectors q are in the reciprocal axes of the conventional cell.", "The values leave out spin–orbit coupling."], "caution": "Some of these results are doubtful; see the notes after them.", "values": {"conductivity_W_per_m_K": 1.1, "conductivity_by_axis_W_per_m_K": {"a": 1.9, "b": 0.34, "c": 0.97}, "isotopically_pure_conductivity_W_per_m_K": 1.1, "conductivity_in_100_nm_grains_W_per_m_K": 0.91, "lattice_thermal_diffusivity_mm2_per_s": 0.88, "isochoric_heat_capacity_MJ_per_m3_K": 1.22, "heat_carriers": {"median_free_path_nm": 9.5, "median_speed_km_per_s": 1.5, "median_lifetime_ps": 6.3, "percent_of_heat_capacity_that_carries_half_the_heat": 3.0}, "heat_carriers_along_the_best_direction": {"median_speed_km_per_s": 1.3, "median_lifetime_ps": 4.6, "percent_of_heat_capacity_that_carries_half_the_heat": 3.3}, "heat_carriers_along_the_worst_direction": {"median_speed_km_per_s": 1.4, "median_lifetime_ps": 35, "percent_of_heat_capacity_that_carries_half_the_heat": 0.1}, "frequency_below_which_heat_is_carried_cm-1": {"50%": 34, "90%": 95}, "percent_of_heat_by_frequency_cm-1": {"0 to 20": 30, "20 to 40": 29, "40 to 60": 16, "60 to 80": 12, "80 to 100": 5, "100 to 120": 4, "over 120": 5}, "percent_of_heat_by_branch": {"1": 20, "2": 16, "3": 13, "4": 10, "5": 6, "6": 3, "7 to 36": 31}, "modes_that_carry_the_most_heat": [{"branch": 3, "at": "q = (1/15, 1/5, 0)", "equivalent_wavevectors": 4, "frequency_cm-1": 19, "speed_km_per_s": 3.1, "lifetime_ps": 23, "percent_of_heat": 2.1}, {"branch": 1, "at": "q = (1/15, 1/5, 1/5)", "equivalent_wavevectors": 8, "frequency_cm-1": 11, "speed_km_per_s": 1.6, "lifetime_ps": 37, "percent_of_heat": 1.6}, {"branch": 3, "at": "q = (1/15, 0, 0)", "equivalent_wavevectors": 2, "frequency_cm-1": 19, "speed_km_per_s": 3.3, "lifetime_ps": 23, "percent_of_heat": 1.5}, {"branch": 2, "at": "q = (1/15, 1/5, 0)", "equivalent_wavevectors": 4, "frequency_cm-1": 10, "speed_km_per_s": 1.7, "lifetime_ps": 51, "percent_of_heat": 1.4}, {"branch": 1, "at": "q = (0, 1/5, 1/5)", "equivalent_wavevectors": 4, "frequency_cm-1": 10, "speed_km_per_s": 1.9, "lifetime_ps": 38, "percent_of_heat": 1.1}, {"branch": 3, "at": "q = (0, 1/5, 0)", "equivalent_wavevectors": 2, "frequency_cm-1": 10, "speed_km_per_s": 2.1, "lifetime_ps": 55, "percent_of_heat": 1.1}, {"branch": 4, "at": "q = (1/15, 1/5, 1/5)", "equivalent_wavevectors": 8, "frequency_cm-1": 25, "speed_km_per_s": 2.6, "lifetime_ps": 9.7, "percent_of_heat": 1.1}, {"branch": 2, "at": "q = (0, 1/5, 1/5)", "equivalent_wavevectors": 4, "frequency_cm-1": 10, "speed_km_per_s": 1.8, "lifetime_ps": 38, "percent_of_heat": 1.0}], "heat_capacity_weighted_anharmonic_linewidth_percent_of_frequency": 3.4, "cubic_forces_at_classical_thermal_displacements_percent_of_harmonic": 27, "four_phonon_percent_of_heat_carrying_phonons_scattering": 17, "tunnelling_percent_of_conductivity": 8}, "structure": {"cell": {"a": 3.997, "b": 14.731, "c": 13.71}, "sites": [["Hf", "4c", 0, 0.184, 0.25], ["Te", "4c", 0, 0.8335, 0.25], ["Te", "8f", 0, 0.2891, 0.0657], ["Te", "8f", 0, 0.4294, 0.6495]], "relaxed_in": "r²SCAN+rVV10", "starting_structure": "a measured one from the Crystallography Open Database"}, "measured": ["The measured thermal conductivity of the lattice is 0.41 W/(m K), along b, at room temperature, by time-domain thermoreflectance, on a single crystal (Feng et al., Advanced Functional Materials, 2020). In this crystal's measurements the axes have been renamed where needed, so that a, b and c should be those of about 3.97, 14.49 and 13.73 Å. The papers and the calculated cell may name them otherwise.", "Defects scatter too, so a real sample's value tends to lie below a perfect crystal's."], "ground_state": {"method": "r²SCAN+rVV10", "program": "dft", "energy_above_hull_meV_per_atom": 0, "magnetic_order": "none"}, "notes_on_the_results": {"notes": ["In r²SCAN+rVV10 the crystal has no gap, or one of under 0.1 eV. Heat that electrons carry, which is most of a good metal's, is left out, and so is their scattering of phonons. In our test, InAs, InSb and black phosphorus, whose calculated gaps are under 0.1 eV, came within 13% of their measured conductivities. Cu, TiC and θ-TaN came within 15% of the lattice's part in published calculations that have that scattering, but W was 4 times as high. Al was about 2 to 3.5 times as high as published even without it. TiN, HfN, TaC and NbC, which were checked for their high values, were 4 to 9 times as high as published lattice parts.", "The conductivity would be 24% higher without four-phonon scattering, and 3% lower in the relaxation-time approximation.", "Our own correction for the longest sound waves, which phono3py's mesh samples poorly, gives 7% of the conductivity.", "In its harmonic spectrum, by frozen waves, a mode at Γ or on the zone's boundary is too soft, beside the calculation's noise, to be sure of its frequency or that it's real.", "The remaining notes are on the crystal's structure and ground state.", "The ground state's bands, in r²SCAN+rVV10, touch or overlap only slightly, and that functional can close a real gap.", "Spin–orbit coupling takes the ground state's density of states at the Fermi level from 0.04 to 0.01 per eV per atom."]}, "run_times": {"this_property": ["Drawing of randomly displaced supercells: 1 s on 4 vCPUs (AMD EPYC).", "r²SCAN+rVV10 single point, 122 runs: from 22 s (36 atoms, 16 k-points) to 2.0 min (60 atoms, 30 k-points) on 16 vCPUs (AMD EPYC), summing to 94 min.", "phono3py and FourPhonon, phonon Boltzmann transport with three-phonon scattering and randomly sampled four-phonon processes, after a fit of force constants to given forces (12 atoms, 750 three-phonon q-points): 3.5 min on 16 vCPUs (AMD EPYC).", "Together these used 26 vCPU-hours."]}}